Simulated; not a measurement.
{"formula": "Na2BeGe2O6", "space_group": "Fdd2", "property": "Bader charges", "method": {"name": "r²SCAN, with Bader's analysis of the density", "program": "our DFT code", "known_error": "In our tests on over 100 crystals, our DFT code's and VASP's mean charges of an element differed by 0.01 e in the median, and by about 0.3 e at most, in perchlorates, where our DFT code's match a calculation with all the electrons."}, "notes": ["Sites are numbered by element in the order of the structure's list, and are given only where an element's atoms differ by 0.05 e or more.", "A Bader charge is not an oxidation state: in a salt it's usually smaller, and in an alloy it also counts how the atoms share the space.", "Our own script averages the atoms' charges, and gives any maximum of the density on a bond between two like atoms of a non-metal or metalloid to those atoms.", "The remaining notes are on the crystal's structure and ground state.", "The gap in r²SCAN is typically 20 to 30% too narrow, by our tests."], "values": {"mean_charges_e": {"Na": 0.89, "Be": 1.77, "Ge": 2.47, "O": -1.41}, "charges_of_unlike_sites_e": {"O1": -1.35, "O2": -1.34, "O3": -1.44, "O4": -1.44, "O5": -1.36, "O6": -1.45, "O7": -1.44, "O8": -1.44, "O9": -1.46}, "mean_basin_volumes_Å3": {"Na": 8.5, "Be": 1.4, "Ge": 8.1, "O": 17.0}}, "structure": {"cell": {"a": 7.108, "b": 21.506, "c": 21.531}, "sites": [["Na", "8a", 0, 0, 0], ["Na", "8a", 0, 0, 0.3669], ["Na", "16b", 0.0108, 0.1721, 0.8849], ["Na", "16b", 0.0141, 0.1578, 0.5231], ["Be", "8a", 0, 0, 0.2248], ["Be", "16b", 0.0149, 0.1688, 0.6811], ["Ge", "8a", 0, 0, 0.513], ["Ge", "8a", 0, 0, 0.8586], ["Ge", "16b", 0.0056, 0.1849, 0.3719], ["Ge", "16b", 0.0122, 0.1488, 0.0307], ["O", "16b", 0.0301, 0.4042, 0.593], ["O", "16b", 0.0299, 0.4351, 0.3082], ["O", "16b", 0.047, 0.4328, 0.9719], ["O", "16b", 0.0475, 0.2648, 0.1497], ["O", "16b", 0.0496, 0.2591, 0.8126], ["O", "16b", 0.0616, 0.2287, 0.4365], ["O", "16b", 0.0667, 0.0551, 0.2731], ["O", "16b", 0.0702, 0.1167, 0.6267], ["O", "16b", 0.0749, 0.1055, 0.9668]], "relaxed_in": "r²SCAN", "starting_structure": "a calculated one from the Materials Project"}, "ground_state": {"method": "r²SCAN", "program": "our DFT code", "energy_above_hull_meV_per_atom": 0, "magnetic_order": "none"}, "run_times": {"this_property": ["Our DFT code, r²SCAN single point with Bader charges (66 atoms, 48 k-points): 41 s on 16 vCPUs (AMD EPYC)."]}}